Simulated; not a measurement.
{"series": "the reactions of one bond (at Al140–O227, one of the stack's own Al–O bonds) in a stack of amorphous Al₂O₃ on bixbyite In₂O₃(001), by the reagent", "what_changes": "the reagent", "about": "These values are gathered from the members' own records, and the series may have further members that aren't given here. A pair of members is compared in the methods that have both. The methods disagree on it if two put it in opposite orders, each by more than any stated margin, and it's otherwise too close to tell if one is within that margin. Signs are counted likewise. A percentage is null where the mean size is within the margin. Agreement between methods doesn't show that they're right.", "quantities": [{"quantity": "the barrier from the start, in eV", "methods_and_checks": ["Plane-wave PAW DFT, with waves that fade out about a cutoff of 510 eV and end at 561, the one k-point (¼, ¼, ¼) and 0.01 eV of Gaussian smearing. A learned potential proposed each route, and r²SCAN and HSE06 each relaxed its ends and its elastic band, unless a member's note says otherwise. The other hybrids are single points on HSE06's path, and the other functionals on r²SCAN's. Each member has its own lowest route, so the partner atoms can differ, as well as what the series changes. A route has a start and an end. Each is this route's own local minimum, with the reactants or the products side by side, and their lowest form can lie well under it. Against 10 measured activation energies of H₂'s reaction with dangling bonds and of the H's loss, with zero-point terms, HSE06 was 0.35 eV off on average (16% of their size). That missed our marks, but beat predicting no change between like cases. The others' mean misses were: HISS 0.36 eV (17%), r²SCAN 0.39 eV (18%). At the Si and Ge of a channel, its barriers counted from H₂ in the gas were on average 0.33 eV too low (21%), and its energies to free an H atom 0.48 eV too high (18%). Some of the measured barriers count from H₂ dissolved in the oxide, which could move that first error by 0.1 eV (6%) either way. Those are all in Si, SiGe, SiC or SiO₂, and no other material's, passivant's or step's energy was checked. On amorphous Al₂O₃ on bixbyite In₂O₃(001): The disorder of so small a cell leaves a built-in field of about 0.5 V/nm in the film, in HSE06, which shifts its levels with depth."], "members": [{"member": "H₂", "note": "The step is Al–O + H₂ → Al–H + H–O. In HSE06 and r²SCAN no part of the molecule ends on the bond's own Al140.", "HSE06": 1.2, "HISS": 1.35, "r²SCAN": 1.23, "r²SCAN+rVV10": 1.23, "RPBE": 1.09}, {"member": "H₂O", "note": "The step is Al–O + H₂O → Al–OH + H–O. In HSE06 and r²SCAN no part of the molecule ends on the bond's own Al140. In HSE06 the program warned that an end may lie above its minimum, which would make the barrier from it too low. In HSE06 the path dips at least 0.10 eV under its start on that side of the top, so the barrier from that dip is higher. The two paths differ in whether Al133–O196 changes, so some of the functionals' spread may come from that.", "HSE06": 1.27, "HISS": 1.34, "r²SCAN": 1.25, "r²SCAN+rVV10": 1.24, "RPBE": 1.2}], "agreement": {"margin": 0.05, "all methods": {"on_each_member's_sign": {"agree": 2, "disagree": 0}, "on_each_pair's_order": {"agree": 0, "disagree": 0, "too_close_to_tell": 1}}, "HISS against HSE06": {"on_each_member's_sign": {"agree": 2, "disagree": 0}, "on_each_pair's_order": {"agree": 0, "disagree": 0, "too_close_to_tell": 1}, "mean_difference": 0.11, "mean_absolute_difference_as_percent_of_the_mean_size": 8.9, "mean_absolute_difference_in_changes_between_members_as_percent_of_their_mean_size": 114.3}, "r²SCAN against HSE06": {"on_each_member's_sign": {"agree": 2, "disagree": 0}, "on_each_pair's_order": {"agree": 0, "disagree": 0, "too_close_to_tell": 1}, "mean_difference": 0.005, "mean_absolute_difference_as_percent_of_the_mean_size": 2.0, "mean_absolute_difference_in_changes_between_members_as_percent_of_their_mean_size": 71.4}, "r²SCAN+rVV10 against HSE06": {"on_each_member's_sign": {"agree": 2, "disagree": 0}, "on_each_pair's_order": {"agree": 0, "disagree": 0, "too_close_to_tell": 1}, "mean_difference": 0.0, "mean_absolute_difference_as_percent_of_the_mean_size": 2.4, "mean_absolute_difference_in_changes_between_members_as_percent_of_their_mean_size": 85.7}, "RPBE against HSE06": {"on_each_member's_sign": {"agree": 2, "disagree": 0}, "on_each_pair's_order": {"agree": 1, "disagree": 0}, "mean_difference": -0.09, "mean_absolute_difference_as_percent_of_the_mean_size": 7.3, "mean_absolute_difference_in_changes_between_members_as_percent_of_their_mean_size": 57.1}}}, {"quantity": "the reverse barrier, in eV", "methods_and_checks": ["Plane-wave PAW DFT, with waves that fade out about a cutoff of 510 eV and end at 561, the one k-point (¼, ¼, ¼) and 0.01 eV of Gaussian smearing. A learned potential proposed each route, and r²SCAN and HSE06 each relaxed its ends and its elastic band, unless a member's note says otherwise. The other hybrids are single points on HSE06's path, and the other functionals on r²SCAN's. Each member has its own lowest route, so the partner atoms can differ, as well as what the series changes. A route has a start and an end. Each is this route's own local minimum, with the reactants or the products side by side, and their lowest form can lie well under it. Against 10 measured activation energies of H₂'s reaction with dangling bonds and of the H's loss, with zero-point terms, HSE06 was 0.35 eV off on average (16% of their size). That missed our marks, but beat predicting no change between like cases. The others' mean misses were: HISS 0.36 eV (17%), r²SCAN 0.39 eV (18%). At the Si and Ge of a channel, its barriers counted from H₂ in the gas were on average 0.33 eV too low (21%), and its energies to free an H atom 0.48 eV too high (18%). Some of the measured barriers count from H₂ dissolved in the oxide, which could move that first error by 0.1 eV (6%) either way. Those are all in Si, SiGe, SiC or SiO₂, and no other material's, passivant's or step's energy was checked. On amorphous Al₂O₃ on bixbyite In₂O₃(001): The disorder of so small a cell leaves a built-in field of about 0.5 V/nm in the film, in HSE06, which shifts its levels with depth."], "members": [{"member": "H₂", "note": "The step is Al–O + H₂ → Al–H + H–O. In HSE06 and r²SCAN no part of the molecule ends on the bond's own Al140.", "HSE06": 0.15, "HISS": 0.17, "r²SCAN": 0.13, "r²SCAN+rVV10": 0.13, "RPBE": 0.15}, {"member": "H₂O", "note": "The step is Al–O + H₂O → Al–OH + H–O. In HSE06 and r²SCAN no part of the molecule ends on the bond's own Al140. In HSE06 the program warned that an end may lie above its minimum, which would make the barrier from it too low. In HSE06 the path dips at least 0.10 eV under its start on that side of the top, so the barrier from that dip is higher. The two paths differ in whether Al133–O196 changes, so some of the functionals' spread may come from that.", "HSE06": 0.92, "HISS": 0.9, "r²SCAN": 0.94, "r²SCAN+rVV10": 0.95, "RPBE": 1.1}], "agreement": {"margin": 0.05, "all methods": {"on_each_member's_sign": {"agree": 2, "disagree": 0}, "on_each_pair's_order": {"agree": 1, "disagree": 0}}, "HISS against HSE06": {"on_each_member's_sign": {"agree": 2, "disagree": 0}, "on_each_pair's_order": {"agree": 1, "disagree": 0}, "mean_difference": 0.0, "mean_absolute_difference_as_percent_of_the_mean_size": 3.7, "mean_absolute_difference_in_changes_between_members_as_percent_of_their_mean_size": 5.2}, "r²SCAN against HSE06": {"on_each_member's_sign": {"agree": 2, "disagree": 0}, "on_each_pair's_order": {"agree": 1, "disagree": 0}, "mean_difference": 0.0, "mean_absolute_difference_as_percent_of_the_mean_size": 3.7, "mean_absolute_difference_in_changes_between_members_as_percent_of_their_mean_size": 5.2}, "r²SCAN+rVV10 against HSE06": {"on_each_member's_sign": {"agree": 2, "disagree": 0}, "on_each_pair's_order": {"agree": 1, "disagree": 0}, "mean_difference": 0.005, "mean_absolute_difference_as_percent_of_the_mean_size": 4.7, "mean_absolute_difference_in_changes_between_members_as_percent_of_their_mean_size": 6.5}, "RPBE against HSE06": {"on_each_member's_sign": {"agree": 2, "disagree": 0}, "on_each_pair's_order": {"agree": 1, "disagree": 0}, "mean_difference": 0.09, "mean_absolute_difference_as_percent_of_the_mean_size": 16.8, "mean_absolute_difference_in_changes_between_members_as_percent_of_their_mean_size": 23.4}}}, {"quantity": "the reaction energy, in eV", "methods_and_checks": ["Plane-wave PAW DFT, with waves that fade out about a cutoff of 510 eV and end at 561, the one k-point (¼, ¼, ¼) and 0.01 eV of Gaussian smearing. A learned potential proposed each route, and r²SCAN and HSE06 each relaxed its ends and its elastic band, unless a member's note says otherwise. The other hybrids are single points on HSE06's path, and the other functionals on r²SCAN's. Each member has its own lowest route, so the partner atoms can differ, as well as what the series changes. A route has a start and an end. Each is this route's own local minimum, with the reactants or the products side by side, and their lowest form can lie well under it. Against 10 measured activation energies of H₂'s reaction with dangling bonds and of the H's loss, with zero-point terms, HSE06 was 0.35 eV off on average (16% of their size). That missed our marks, but beat predicting no change between like cases. The others' mean misses were: HISS 0.36 eV (17%), r²SCAN 0.39 eV (18%). At the Si and Ge of a channel, its barriers counted from H₂ in the gas were on average 0.33 eV too low (21%), and its energies to free an H atom 0.48 eV too high (18%). Some of the measured barriers count from H₂ dissolved in the oxide, which could move that first error by 0.1 eV (6%) either way. Those are all in Si, SiGe, SiC or SiO₂, and no other material's, passivant's or step's energy was checked. On amorphous Al₂O₃ on bixbyite In₂O₃(001): The disorder of so small a cell leaves a built-in field of about 0.5 V/nm in the film, in HSE06, which shifts its levels with depth."], "members": [{"member": "H₂", "note": "The step is Al–O + H₂ → Al–H + H–O. In HSE06 and r²SCAN no part of the molecule ends on the bond's own Al140.", "HSE06": 1.04, "HISS": 1.18, "r²SCAN": 1.1, "r²SCAN+rVV10": 1.09, "RPBE": 0.94}, {"member": "H₂O", "note": "The step is Al–O + H₂O → Al–OH + H–O. In HSE06 and r²SCAN no part of the molecule ends on the bond's own Al140. In HSE06 the program warned that an end may lie above its minimum, which would make the barrier from it too low. In HSE06 the path dips at least 0.10 eV under its start on that side of the top, so the barrier from that dip is higher. The two paths differ in whether Al133–O196 changes, so some of the functionals' spread may come from that.", "HSE06": 0.34, "HISS": 0.44, "r²SCAN": 0.31, "r²SCAN+rVV10": 0.29, "RPBE": 0.1}], "agreement": {"margin": 0.05, "all methods": {"on_each_member's_sign": {"agree": 2, "disagree": 0}, "on_each_pair's_order": {"agree": 1, "disagree": 0}}, "HISS against HSE06": {"on_each_member's_sign": {"agree": 2, "disagree": 0}, "on_each_pair's_order": {"agree": 1, "disagree": 0}, "mean_difference": 0.12, "mean_absolute_difference_as_percent_of_the_mean_size": 17.4, "mean_absolute_difference_in_changes_between_members_as_percent_of_their_mean_size": 5.7}, "r²SCAN against HSE06": {"on_each_member's_sign": {"agree": 2, "disagree": 0}, "on_each_pair's_order": {"agree": 1, "disagree": 0}, "mean_difference": 0.015, "mean_absolute_difference_as_percent_of_the_mean_size": 6.5, "mean_absolute_difference_in_changes_between_members_as_percent_of_their_mean_size": 12.9}, "r²SCAN+rVV10 against HSE06": {"on_each_member's_sign": {"agree": 2, "disagree": 0}, "on_each_pair's_order": {"agree": 1, "disagree": 0}, "mean_difference": 0.0, "mean_absolute_difference_as_percent_of_the_mean_size": 7.2, "mean_absolute_difference_in_changes_between_members_as_percent_of_their_mean_size": 14.3}, "RPBE against HSE06": {"on_each_member's_sign": {"agree": 2, "disagree": 0}, "on_each_pair's_order": {"agree": 1, "disagree": 0}, "mean_difference": -0.17, "mean_absolute_difference_as_percent_of_the_mean_size": 24.6, "mean_absolute_difference_in_changes_between_members_as_percent_of_their_mean_size": 20.0}}}, {"quantity": "the top's height over the separated reactants, with the site neutral, any molecule in the gas and any carrier at the band edge of bixbyite In₂O₃, in eV", "methods_and_checks": ["Plane-wave PAW DFT, with waves that fade out about a cutoff of 510 eV and end at 561, the one k-point (¼, ¼, ¼) and 0.01 eV of Gaussian smearing. A learned potential proposed each route, and r²SCAN and HSE06 each relaxed its ends and its elastic band, unless a member's note says otherwise. The other hybrids are single points on HSE06's path, and the other functionals on r²SCAN's. Each member has its own lowest route, so the partner atoms can differ, as well as what the series changes. A route has a start and an end. Each is this route's own local minimum, with the reactants or the products side by side, and their lowest form can lie well under it. Against 10 measured activation energies of H₂'s reaction with dangling bonds and of the H's loss, with zero-point terms, HSE06 was 0.35 eV off on average (16% of their size). That missed our marks, but beat predicting no change between like cases. The others' mean misses were: HISS 0.36 eV (17%), r²SCAN 0.39 eV (18%). At the Si and Ge of a channel, its barriers counted from H₂ in the gas were on average 0.33 eV too low (21%), and its energies to free an H atom 0.48 eV too high (18%). Some of the measured barriers count from H₂ dissolved in the oxide, which could move that first error by 0.1 eV (6%) either way. Those are all in Si, SiGe, SiC or SiO₂, and no other material's, passivant's or step's energy was checked. On amorphous Al₂O₃ on bixbyite In₂O₃(001): The disorder of so small a cell leaves a built-in field of about 0.5 V/nm in the film, in HSE06, which shifts its levels with depth."], "members": [{"member": "H₂", "note": "The step is Al–O + H₂ → Al–H + H–O. In HSE06 and r²SCAN no part of the molecule ends on the bond's own Al140.", "HSE06": 2.29, "HISS": 2.39, "r²SCAN": 2.28, "r²SCAN+rVV10": 2.15, "RPBE": 2.57}, {"member": "H₂O", "note": "The step is Al–O + H₂O → Al–OH + H–O. In HSE06 and r²SCAN no part of the molecule ends on the bond's own Al140. In HSE06 the program warned that an end may lie above its minimum, which would make the barrier from it too low. In HSE06 the path dips at least 0.10 eV under its start on that side of the top, so the barrier from that dip is higher. The two paths differ in whether Al133–O196 changes, so some of the functionals' spread may come from that.", "HSE06": 1.58, "HISS": 1.5, "r²SCAN": 1.34, "r²SCAN+rVV10": 1.08, "RPBE": 2.34}], "agreement": {"margin": 0.05, "all methods": {"on_each_member's_sign": {"agree": 2, "disagree": 0}, "on_each_pair's_order": {"agree": 1, "disagree": 0}}, "HISS against HSE06": {"on_each_member's_sign": {"agree": 2, "disagree": 0}, "on_each_pair's_order": {"agree": 1, "disagree": 0}, "mean_difference": 0.01, "mean_absolute_difference_as_percent_of_the_mean_size": 4.7, "mean_absolute_difference_in_changes_between_members_as_percent_of_their_mean_size": 25.4}, "r²SCAN against HSE06": {"on_each_member's_sign": {"agree": 2, "disagree": 0}, "on_each_pair's_order": {"agree": 1, "disagree": 0}, "mean_difference": -0.125, "mean_absolute_difference_as_percent_of_the_mean_size": 6.5, "mean_absolute_difference_in_changes_between_members_as_percent_of_their_mean_size": 32.4}, "r²SCAN+rVV10 against HSE06": {"on_each_member's_sign": {"agree": 2, "disagree": 0}, "on_each_pair's_order": {"agree": 1, "disagree": 0}, "mean_difference": -0.32, "mean_absolute_difference_as_percent_of_the_mean_size": 16.5, "mean_absolute_difference_in_changes_between_members_as_percent_of_their_mean_size": 50.7}, "RPBE against HSE06": {"on_each_member's_sign": {"agree": 2, "disagree": 0}, "on_each_pair's_order": {"agree": 1, "disagree": 0}, "mean_difference": 0.52, "mean_absolute_difference_as_percent_of_the_mean_size": 26.9, "mean_absolute_difference_in_changes_between_members_as_percent_of_their_mean_size": 67.6}}}]}